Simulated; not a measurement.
{"formula": "KCr2Se4", "space_group": "P2/m", "property": "relaxed structure and formation energy", "method": {"name": "r²SCAN+rVV10", "program": "dft"}, "notes": ["A learned potential took the relaxation's first steps, and DFT finished it. No distortion of lower symmetry was looked for, except any that an order of spins or orbitals brings, so the crystal may be unstable against one.", "The hull is built from a list of measured and predicted phases of these elements, in the same method. Most of those were relaxed by a learned potential and then loosely by DFT, which in a few left the potential's cell as it was.", "In our tests the cohesive energies of 22 transition metals missed by 0.4 eV per atom on average, and a compound carries its elements' errors in proportion.", "The states at the Fermi level are averaged over about 0.1 eV.", "A label such as Cr1 counts that element's sites, in the structure's order.", "The formation energy is relative to bcc K, antiferromagnetic bcc Cr and trigonal Se.", "Without a U, r²SCAN+rVV10 can turn an insulating sulfide or selenide with moments into a metal, as r²SCAN did GaV₄S₈ in our tests, though most such metals had no gap in HSE06 either.", "r²SCAN+rVV10 can give a metal moments that are too large, or that the real one lacks, and can choose the wrong order."], "caution": "Some of these results are doubtful; see the notes after them.", "structure": {"cell": {"a": 6.106, "b": 3.623, "c": 7.938, "beta": 90.81}, "sites": [["K", "1a", 0, 0, 0], ["Cr", "1c", 0, 0, 0.5], ["Cr", "1h", 0.5, 0.5, 0.5], ["Se", "2m", 0.3413, 0, 0.6828], ["Se", "2n", 0.1614, 0.5, 0.3192]], "relaxed_in": "r²SCAN+rVV10", "before_relaxation": {"source": "a calculated one, made by putting other elements into a structure from the Materials Project or the Crystallography Open Database and relaxing it with the learned potential PET-OMat", "space_group": "P2/m", "cell": {"a": 6.2, "b": 3.666, "c": 7.996, "beta": 90.35}, "sites": [["K", "1a", 0, 0, 0], ["Cr", "1c", 0, 0, 0.5], ["Cr", "1h", 0.5, 0.5, 0.5], ["Se", "2m", 0.3391, 0, 0.6781], ["Se", "2n", 0.1637, 0.5, 0.3224]]}}, "values": {"formation_energy_eV_per_atom": -0.942, "energy_above_hull_meV_per_atom": 26, "cohesive_energy_eV_per_atom": 3.69, "band_gap_eV": 0.0, "states_at_fermi_level_per_eV_per_atom": 0.33, "unenhanced_sommerfeld_coefficient_mJ_per_K2_per_mol_of_atoms": 0.77, "density_g_per_cm3": 4.34, "volume_Å3_per_atom": 25.08, "magnetic_order": "ferromagnetic", "kind_of_order_is_decided_in_this_method": false, "net_moment_μB_per_formula_unit": 5.31, "dimensions_of_bonding": 3, "is_polar": false, "nearest_neighbours_Å": {"Cr–Se": 2.5, "K–Se": 3.26}, "neighbours": {"K": "6 Se (4 at 3.26 and 2 at 3.29 Å)", "Cr1": "6 Se at 2.52 Å [CrSe₆ octahedron]", "Cr2": "6 Se (2 at 2.50 and 4 at 2.52 Å) [CrSe₆ octahedron]", "Se1": "3 Cr at 2.52 Å and 1 K at 3.29 Å", "Se2": "3 Cr (1 at 2.50 and 2 at 2.52 Å) and 2 K at 3.26 Å"}, "shortest_distances_of_other_pairs_Å": {"Cr–Cr": 3.55, "K–K": 3.62, "K–Cr": 3.97}, "lowest_mixture_of_other_formulas": [{"formula": "KCr3Se5", "space_group": "C2/m", "share_of_atoms": 0.857, "formation_energy_eV_per_atom": -0.995, "structure_is_by_analogy": true}, {"formula": "K2Se5", "space_group": "C2/m", "share_of_atoms": 0.083, "formation_energy_eV_per_atom": -0.697, "structure_is_from": "Alexandria"}, {"formula": "K2Se3", "space_group": "Cmc2_1", "share_of_atoms": 0.059, "formation_energy_eV_per_atom": -0.957, "structure_is_from": "the Materials Project"}], "energy_above_that_mixture_meV_per_atom": 26}, "notes_on_the_results": {"notes": ["Through its 6 Se, each Cr shares edges with 6 Cr. That count leaves out K.", "Another structure of this formula, one from Alexandria in space group C2/m, lies 1 meV per atom below the crystal, which counts as a tie, and has nearly the same volume.", "The magnetic order is undecided, since the lowest states are too close to rank with confidence."], "on_the_method": {"known_error": "On compounds with a large volume per atom in our tests, it missed measured formation enthalpies by 0.06 eV per atom and volumes by 1.7% on average. Its competing phases and elements may have used any of our builds. Put on one zero, their energies agreed within 0.13 meV per atom in nine of ten, but about one magnetic run in fifty ended in another state."}}, "run_times": {"relaxation_and_ground_state": ["The learned potential PET-OMat, first guess at the structure, which DFT may not use (7 atoms): 7 s on 4 vCPUs (AMD EPYC).", "r²SCAN+rVV10 single point, 2 runs (7 atoms): 17 s (60 k-points, spin-polarised) and 19 s (192 k-points, light settings) on 4 vCPUs (Intel Xeon).", "r²SCAN+rVV10 single point, 23 runs (spin-polarised): from 7 s (14 atoms, 96 k-points, light settings) to 98 s (28 atoms, 128 k-points) on 16 vCPUs, summing to 8.4 min.", "r²SCAN+rVV10 relaxation, 4 runs (spin-polarised): from 16 s (7 atoms, 200 k-points, 4 steps) to 4.3 min (28 atoms, 72 k-points, 6 steps) on 16 vCPUs, summing to 5.9 min.", "r²SCAN+rVV10 single point with band energies (7 atoms, 512 k-points, bands at 356 k-points, spin-polarised): 17 s on 16 vCPUs (AMD EPYC).", "Together these used 3.9 vCPU-hours."]}}